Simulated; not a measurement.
{"material": "amorphous SiO₂/largely crystalline HfO₂ with an oxide layer of 50% Nd and 50% Sc", "family": "dipole layers between amorphous silica and largely crystalline hafnia", "design": {"dopant": "Sc", "codopant": "Nd", "share": 50}, "added_cations_1e14_per_cm2": {"Nd": 3.63, "Sc": 3.63}, "method": "Learned potentials made this structure. NEP89 quenched the two films, and PET-MAD relaxed them, and then, with every mass set to 25 u, melted the middle of the stack at 5000 K, held it at 3200 K for 4.5 ps, cooled it to 1400 K in 9 ps and then to 100 K, and relaxed it. r²SCAN in our DFT code at 500 eV (PAW, Γ point, dipole correction) then relaxed it for up to 12 steps, towards 0.12 eV/Å. Atoms tagged 0 stayed where the potentials put them, and those tagged 2 moved as one body. The undoped stacks' and crystalline oxides' values were calculated beforehand in our DFT code, with the same PAW files. A threshold shift is the vacuum step of a blank, which is the same stack with a layer of HfO₂, less this stack's. The learned potential is poor for open 4f shells, so it melted La in place of Nd, and only the DFT relaxation tells the two apart. There Nd is trivalent, with its 4f electrons held in the core, so their levels are left out of the gap.", "check_against_measurements": "This method missed its check: for six elements, differences between mean shifts were 0.32 V off, where 0.25 was allowed and predicting no change gives 0.44. That supports a large change's direction, and not its size. The other quantities are unchecked. No measured shift was compared for Nd. Measured with Sc alone, in other stacks: −0.05 V for a whole film of its oxide, with fixed charge taken out (Adachi et al., ECS Transactions 11(4), 157, 2007).", "limits": "There is no silicon channel, gate metal or fixed charge, and the layer was put at the interface by hand. The potentials have no explicit long-range electrostatics. PET-MAD's energies favour large dipoles more than r²SCAN's do, so it probably exaggerates differences between layers. The slab's free faces can set its gap. The melt's height is fixed by an assumed volume for each oxide, which the added thickness mostly repeats.", "note": "This is one small glass. Its step scatters from glass to glass by 0.6 to 1.2 V, depending on the layer, so only the mean of many is a prediction. A state's shares are as our DFT code divides it among the atoms, and another division would give other shares.", "caution": "Some of these results are doubtful; see the notes after them.", "zero_of_the_shifts": "The blank only adds HfO₂ to HfO₂, which should shift nothing, yet its vacuum step lies 0.26 ± 0.05 V from that of the stack with no layer, for an unknown cause. So the zero of these shifts is unsure by about that much, and those from the blank were mostly more negative than the measured ones.", "threshold_shift_of_all_cells_V": {"mean": -0.433, "standard_error": 0.063, "cells": 128, "mean_from_the_stack_with_no_layer": -0.168}, "r2SCAN": {"vacuum_step_hafnia_less_silica_eV": -1.328, "slab_gap_eV": 4.17, "highest_filled_state_shares": {"O": 0.95, "Si": 0.03, "Hf": 0.0, "Nd": 0.02, "Sc": 0.01}, "lowest_empty_state_shares": {"O": 0.42, "Si": 0.01, "Hf": 0.56, "Nd": 0.01, "Sc": 0.01}, "threshold_shift_V": -0.165, "largest_force_left_eV_per_angstrom": 0.086, "dopants": {"Nd": {"effective_coordination_number": 5.79, "oxygen_bond_angstrom": 2.424, "share_of_its_oxygens_on_Si": 0.58, "share_of_its_oxygens_on_Hf": 0.46}, "Sc": {"effective_coordination_number": 4.8, "oxygen_bond_angstrom": 2.069, "share_of_its_oxygens_on_Si": 0.55, "share_of_its_oxygens_on_Hf": 0.5}}, "Si_O_Si_bridges": 38, "oxygens_on_one_Si": 20, "O_O_bonds": 0}, "HSE06_on_that_structure": {"vacuum_step_hafnia_less_silica_eV": -1.459, "slab_gap_eV": 5.255}, "structure_from_the_learned_potentials": {"cell_angstrom": [10.5, 10.5, 29.0], "elements": "O Si Si O O Si Si O O Si O O Si O O O O O Si O O O O O O O O O Si O O Si O O O Si Si O O O Si O O O Si O O Si O O Si Si Si O Si O O O O Si O O Si Si Si O Si Si O O O O Hf Hf O Hf Hf O O O Hf Hf O O O O O O O O O O Hf O O O Hf Hf Hf O O O O O O Hf O Hf O O O O O O O O O Hf Hf Hf O O O Hf O O O Hf O O Hf Hf Hf O O Hf O O Hf O O Hf O Hf Nd O Nd O Nd O O O O Sc Sc Sc O O O O O O Nd Sc", "tags": "10001011111010010011000010101010111011110000100001011100011010100010011012111211221212221212222112122111222112121122222121111112121121222211112211111111111111111111", "positions_angstrom": [[10.301, 0.162, 9.76], [2.773, 7.508, 6.001], [5.548, 6.995, 6.805], [3.584, 1.217, 7.746], [8.89, 2.265, 9.14], [3.217, 6.475, 8.512], [1.44, 7.203, 10.746], [10.027, 2.261, 19.696], [2.727, 0.722, 10.207], [3.465, 0.784, 11.667], [5.348, 4.853, 10.468], [2.497, 7.604, 7.601], [10.426, 1.766, 9.642], [8.548, 8.969, 5.843], [0.393, 4.509, 6.58], [1.579, 4.643, 13.048], [6.854, 7.806, 7.317], [10.115, 5.268, 8.943], [2.796, 1.812, 9.039], [5.502, 1.048, 14.562], [9.142, 8.653, 8.414], [6.147, 5.694, 6.044], [2.276, 0.732, 5.614], [8.913, 0.657, 7.38], [0.101, 2.549, 11.048], [10.33, 0.14, 5.236], [1.762, 7.42, 12.414], [8.212, 4.478, 7.287], [0.852, 6.034, 12.811], [4.796, 1.503, 5.464], [0.317, 6.054, 11.235], [2.027, 4.667, 6.534], [2.802, 6.69, 10.062], [6.135, 10.129, 16.406], [3.742, 3.031, 9.558], [0.05, 9.358, 8.834], [5.245, 3.616, 9.453], [2.865, 2.067, 12.503], [5.067, 0.857, 11.36], [10.04, 6.165, 16.409], [6.69, 4.342, 6.744], [7.545, 0.778, 5.12], [4.416, 7.71, 5.849], [2.776, 3.269, 6.124], [6.553, 1.18, 10.865], [5.593, 3.934, 7.887], [2.401, 5.958, 5.566], [9.656, 5.201, 7.395], [9.346, 6.672, 6.784], [7.604, 1.272, 12.049], [8.824, 0.057, 5.848], [3.79, 3.841, 16.972], [4.766, 10.378, 15.404], [3.145, 9.888, 12.339], [1.202, 10.078, 5.941], [2.55, 5.073, 8.022], [4.798, 6.534, 8.166], [0.807, 8.356, 9.868], [6.424, 2.6, 9.976], [6.364, 1.635, 5.877], [4.777, 5.719, 12.897], [6.475, 1.238, 7.459], [5.963, 5.102, 12.007], [3.366, 1.736, 6.231], [7.773, 1.135, 8.443], [0.888, 9.844, 7.532], [10.273, 7.283, 15.265], [8.456, 7.984, 7.109], [6.737, 3.186, 5.632], [7.439, 5.676, 11.76], [7.208, 0.245, 9.676], [1.851, 8.677, 5.348], [6.282, 1.767, 16.826], [4.634, 2.228, 23.454], [8.307, 9.753, 17.995], [8.137, 8.599, 19.779], [10.055, 6.108, 18.503], [2.882, 1.08, 23.878], [2.763, 1.98, 19.979], [1.277, 7.891, 15.278], [2.88, 10.145, 22.351], [6.386, 10.144, 22.349], [9.886, 4.779, 20.23], [4.633, 3.481, 21.872], [6.424, 9.806, 20.213], [6.385, 8.771, 23.819], [9.884, 8.77, 23.83], [8.144, 8.733, 21.868], [6.031, 7.082, 16.759], [2.881, 6.332, 23.88], [7.627, 2.656, 15.69], [4.633, 0.756, 22.063], [9.881, 4.89, 22.355], [8.133, 6.009, 22.06], [6.384, 1.079, 23.877], [9.833, 10.041, 20.125], [6.294, 5.951, 18.504], [4.633, 7.478, 23.451], [1.298, 3.441, 19.68], [1.125, 8.732, 21.868], [8.136, 3.483, 21.87], [0.603, 4.425, 18.056], [2.843, 4.601, 20.236], [5.066, 1.716, 18.54], [1.132, 0.76, 22.062], [2.88, 4.892, 22.358], [4.632, 6.006, 22.064], [1.021, 8.879, 19.677], [6.418, 4.406, 20.142], [6.385, 3.52, 23.825], [8.976, 8.276, 15.336], [8.135, 0.759, 22.059], [1.225, 0.026, 18.178], [4.871, 3.058, 16.03], [1.132, 3.481, 21.875], [2.879, 8.772, 23.819], [6.383, 6.331, 23.878], [8.135, 2.226, 23.453], [6.383, 4.893, 22.354], [3.316, 0.666, 18.529], [4.634, 8.731, 21.868], [10.186, 1.572, 16.674], [1.299, 7.428, 18.347], [7.471, 8.473, 16.61], [6.559, 7.276, 20.0], [1.264, 0.167, 14.378], [8.178, 4.796, 18.169], [8.135, 7.478, 23.45], [1.385, 2.869, 14.964], [9.879, 3.518, 23.829], [9.578, 0.813, 18.405], [1.539, 1.212, 15.966], [1.13, 7.48, 23.452], [2.902, 9.679, 20.206], [9.88, 6.327, 23.88], [9.883, 10.14, 22.353], [9.883, 1.075, 23.88], [1.131, 6.007, 22.064], [4.83, 8.534, 19.825], [7.812, 1.978, 18.348], [4.211, 9.366, 18.128], [8.28, 3.508, 19.692], [2.883, 3.521, 23.83], [1.132, 2.226, 23.457], [3.877, 3.874, 13.857], [4.796, 4.435, 18.126], [3.333, 7.33, 16.856], [10.193, 6.389, 13.862], [8.96, 4.417, 10.668], [4.385, 6.84, 18.889], [9.387, 3.132, 13.565], [2.676, 2.751, 17.555], [4.062, 8.995, 14.945], [4.442, 3.329, 19.849], [7.404, 2.363, 13.656], [0.808, 2.635, 12.979], [3.535, 0.595, 16.318], [9.91, 7.537, 19.999], [8.191, 7.281, 18.107], [6.142, 3.626, 12.805], [1.225, 2.182, 8.71], [3.219, 5.046, 16.057], [9.738, 3.799, 15.869], [2.306, 9.062, 13.825]]}, "structure_after_r2SCAN": {"cell_angstrom": [10.5, 10.5, 29.0], "elements": "O Si Si O O Si Si O O Si O O Si O O O O O Si O O O O O O O O O Si O O Si O O O Si Si O O O Si O O O Si O O Si O O Si Si Si O Si O O O O Si O O Si Si Si O Si Si O O O O Hf Hf O Hf Hf O O O Hf Hf O O O O O O O O O O Hf O O O Hf Hf Hf O O O O O O Hf O Hf O O O O O O O O O Hf Hf Hf O O O Hf O O O Hf O O Hf Hf Hf O O Hf O O Hf O O Hf O Hf Nd O Nd O Nd O O O O Sc Sc Sc O O O O O O Nd Sc", "tags": "10001011111010010011000010101010111011110000100001011100011010100010011012111211221212221212222112122111222112121122222121111112121121222211112211111111111111111111", "positions_angstrom": [[10.327, 0.15, 9.779], [2.773, 7.508, 6.001], [5.548, 6.995, 6.805], [3.584, 1.217, 7.746], [8.926, 2.258, 9.149], [3.217, 6.475, 8.512], [1.445, 7.18, 10.731], [10.26, 2.195, 19.698], [2.79, 0.72, 10.245], [3.55, 0.768, 11.699], [5.378, 4.821, 10.497], [2.497, 7.604, 7.601], [10.454, 1.752, 9.657], [8.548, 8.969, 5.843], [0.393, 4.509, 6.58], [1.732, 4.634, 13.031], [6.854, 7.806, 7.317], [10.115, 5.268, 8.943], [2.826, 1.798, 9.062], [5.719, 0.943, 14.576], [9.142, 8.653, 8.414], [6.147, 5.694, 6.044], [2.276, 0.732, 5.614], [8.913, 0.657, 7.38], [0.139, 2.541, 11.058], [10.33, 0.14, 5.236], [1.805, 7.407, 12.384], [8.212, 4.478, 7.287], [0.955, 5.999, 12.798], [4.796, 1.503, 5.464], [0.37, 5.988, 11.243], [2.027, 4.667, 6.534], [2.815, 6.681, 10.06], [6.354, 10.052, 16.428], [3.766, 3.027, 9.562], [0.05, 9.358, 8.834], [5.269, 3.61, 9.457], [2.976, 2.048, 12.552], [5.147, 0.854, 11.385], [10.24, 6.039, 16.396], [6.69, 4.342, 6.744], [7.545, 0.778, 5.12], [4.416, 7.71, 5.849], [2.776, 3.269, 6.124], [6.617, 1.195, 10.865], [5.593, 3.934, 7.887], [2.401, 5.958, 5.566], [9.656, 5.201, 7.395], [9.346, 6.672, 6.784], [7.706, 1.353, 12.008], [8.824, 0.057, 5.848], [4.024, 3.79, 16.957], [4.981, 10.285, 15.433], [3.26, 9.863, 12.369], [1.202, 10.078, 5.941], [2.55, 5.073, 8.022], [4.798, 6.534, 8.166], [0.792, 8.326, 9.861], [6.463, 2.588, 9.943], [6.364, 1.635, 5.877], [4.868, 5.699, 12.933], [6.475, 1.238, 7.459], [6.014, 5.018, 12.036], [3.366, 1.736, 6.231], [7.773, 1.135, 8.443], [0.888, 9.844, 7.532], [10.485, 7.171, 15.273], [8.456, 7.984, 7.109], [6.737, 3.186, 5.632], [7.519, 5.5, 11.799], [7.244, 0.235, 9.679], [1.851, 8.677, 5.348], [6.457, 1.697, 16.812], [4.882, 2.15, 23.44], [8.536, 9.681, 17.99], [8.379, 8.519, 19.762], [10.305, 6.027, 18.483], [3.131, 1.001, 23.864], [3.002, 1.905, 19.973], [1.512, 7.715, 15.272], [3.129, 10.067, 22.336], [6.634, 10.066, 22.335], [10.125, 4.72, 20.214], [4.882, 3.403, 21.858], [6.663, 9.722, 20.194], [6.634, 8.693, 23.805], [10.132, 8.692, 23.816], [8.393, 8.655, 21.853], [6.251, 7.018, 16.749], [3.129, 6.254, 23.865], [7.804, 2.602, 15.704], [4.882, 0.678, 22.049], [10.129, 4.812, 22.341], [8.381, 5.931, 22.045], [6.633, 1.001, 23.863], [10.072, 9.971, 20.116], [6.529, 5.881, 18.477], [4.881, 7.4, 23.437], [1.542, 3.359, 19.667], [1.373, 8.654, 21.853], [8.384, 3.405, 21.856], [0.823, 4.331, 18.04], [3.087, 4.526, 20.212], [5.287, 1.636, 18.541], [1.381, 0.682, 22.048], [3.128, 4.814, 22.343], [4.88, 5.928, 22.05], [1.265, 8.81, 19.651], [6.664, 4.343, 20.129], [6.633, 3.442, 23.811], [9.238, 8.219, 15.381], [8.384, 0.681, 22.045], [1.461, -0.03, 18.177], [5.037, 2.988, 15.959], [1.38, 3.403, 21.861], [3.127, 8.694, 23.805], [6.631, 6.253, 23.864], [8.384, 2.148, 23.438], [6.631, 4.814, 22.34], [3.552, 0.57, 18.542], [4.882, 8.653, 21.853], [10.41, 1.554, 16.71], [1.57, 7.37, 18.314], [7.702, 8.402, 16.61], [6.802, 7.198, 19.978], [1.498, 0.044, 14.525], [8.433, 4.709, 18.132], [8.383, 7.4, 23.436], [1.544, 2.834, 14.957], [10.127, 3.44, 23.814], [9.785, 0.755, 18.418], [1.768, 1.207, 16.012], [1.378, 7.401, 23.437], [3.152, 9.605, 20.195], [10.128, 6.249, 23.865], [10.132, 10.062, 22.338], [10.131, 0.997, 23.866], [1.379, 5.929, 22.049], [5.071, 8.438, 19.813], [8.03, 1.91, 18.358], [4.428, 9.256, 18.112], [8.52, 3.445, 19.674], [3.131, 3.443, 23.816], [1.38, 2.147, 23.443], [3.943, 3.877, 13.896], [5.078, 4.327, 18.09], [3.572, 7.285, 16.863], [10.305, 6.316, 13.862], [9.05, 4.353, 10.654], [4.626, 6.738, 18.879], [9.52, 3.111, 13.606], [2.906, 2.712, 17.553], [4.249, 8.91, 14.996], [4.688, 3.253, 19.835], [7.499, 2.36, 13.673], [0.918, 2.667, 12.99], [3.78, 0.542, 16.345], [10.165, 7.474, 19.964], [8.423, 7.202, 18.092], [6.115, 3.536, 12.846], [1.254, 2.155, 8.728], [3.466, 5.028, 16.076], [9.889, 3.7, 15.904], [2.494, 8.972, 13.863]]}, "notes_on_the_results": {"known_limit": "Where our DFT code holds a lanthanide's 4f shell in the core, it uses pslibrary's PAW files with an added f projector. That projector was set by agreement with VASP, so a repeat in VASP isn't wholly independent. "}, "run_times": ["melt and quench of 2 cells with the learned potential PET-MAD, 64 runs (164 atoms): 2,202 to 6,378 s each on 4 vCPUs (AMD EPYC, Intel Xeon).", "r²SCAN relaxation in our DFT code, 128 runs (164 atoms): 132 to 704 s each on 16 vCPUs (AMD EPYC, Intel Xeon).", "HSE06 single point in our DFT code, 4 runs (164 atoms): 435 to 778 s each on 16 vCPUs (AMD EPYC)."]}